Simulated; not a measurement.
{"series": "The ions of LaH₃₋ₙClₙ, in the gas", "what_changes": "the number of H ligands that Cl replaces, n", "about": "These values are gathered from the members' own records, and the series may have further members that aren't given here. A pair of members is compared in the methods that have both. The methods disagree on it if two put it in opposite orders, each by more than any stated margin, and it's otherwise too close to tell if one is within that margin. Signs are counted likewise. A percentage is null where the mean size is within the margin. Agreement between methods doesn't show that they're right.", "quantities": [{"quantity": "the vertical ionisation energy, in eV", "methods_and_checks": ["Single points in PySCF, in a triple-zeta basis with diffuse functions (quadruple zeta for CCSD(T)), on ωB97X-D3(BJ) structures, with a shared spin–orbit shift and, unless the value is vertical, zero-point energy. A member may never have been made. The check that follows covers only the members that are marked as within it. On 24 measured vertical ionisation energies of transition metals' compounds (d⁰ and d¹⁰ halides and oxides, metallocenes and two carbonyls), ωB97M-V is off by a mean of 0.22 eV (2.3%), which passes the limit of 5% that was set beforehand, as do its trends."], "members": [{"member": "LaH3", "ωB97M-V": 9.11, "PBE0-D3(BJ)": 8.78, "r²SCAN-D4": 8.6, "B2GP-PLYP-D3(BJ)": 8.99, "CCSD(T)": 9.01}, {"member": "LaHCl2", "ωB97M-V": 9.61, "PBE0-D3(BJ)": 9.34, "r²SCAN-D4": 9.17, "B2GP-PLYP-D3(BJ)": 9.38, "CCSD(T)": 9.48}, {"member": "LaCl3", "note": "It's within the check.", "ωB97M-V": 11.3, "PBE0-D3(BJ)": 10.7, "r²SCAN-D4": 10.38, "B2GP-PLYP-D3(BJ)": 11.04, "CCSD(T)": 11.32}], "agreement": {"margin": 0.05, "all methods": {"on_each_member's_sign": {"agree": 3, "disagree": 0}, "on_each_pair's_order": {"agree": 3, "disagree": 0}}, "PBE0-D3(BJ) against ωB97M-V": {"on_each_member's_sign": {"agree": 3, "disagree": 0}, "on_each_pair's_order": {"agree": 3, "disagree": 0}, "mean_difference": -0.4, "mean_absolute_difference_as_percent_of_the_mean_size": 4.0, "mean_absolute_difference_in_changes_between_members_as_percent_of_their_mean_size": 15.1}, "r²SCAN-D4 against ωB97M-V": {"on_each_member's_sign": {"agree": 3, "disagree": 0}, "on_each_pair's_order": {"agree": 3, "disagree": 0}, "mean_difference": -0.623, "mean_absolute_difference_as_percent_of_the_mean_size": 6.2, "mean_absolute_difference_in_changes_between_members_as_percent_of_their_mean_size": 21.9}, "B2GP-PLYP-D3(BJ) against ωB97M-V": {"on_each_member's_sign": {"agree": 3, "disagree": 0}, "on_each_pair's_order": {"agree": 3, "disagree": 0}, "mean_difference": -0.203, "mean_absolute_difference_as_percent_of_the_mean_size": 2.0, "mean_absolute_difference_in_changes_between_members_as_percent_of_their_mean_size": 6.4}, "CCSD(T) against ωB97M-V": {"on_each_member's_sign": {"agree": 3, "disagree": 0}, "on_each_pair's_order": {"agree": 3, "disagree": 0}, "mean_difference": -0.07, "mean_absolute_difference_as_percent_of_the_mean_size": 0.8, "mean_absolute_difference_in_changes_between_members_as_percent_of_their_mean_size": 6.8}}}, {"quantity": "the adiabatic ionisation energy, in eV", "methods_and_checks": ["Single points in PySCF, in a triple-zeta basis with diffuse functions (quadruple zeta for CCSD(T)), on ωB97X-D3(BJ) structures, with a shared spin–orbit shift and, unless the value is vertical, zero-point energy. A member may never have been made. Each ion has the lowest form that any start reached. Other isomers weren't searched for, and may lie lower. The check that follows covers only the members that are marked as within it. On 23 measured adiabatic ionisation energies of transition metals' compounds (small oxides, carbonyls, Cp compounds and three monofluorides), ωB97M-V is off by a mean of 0.22 eV (2.9%), which passes the limit of 5% that was set beforehand, as do its trends."], "members": [{"member": "LaH3", "note": "LaH3⁺ has 1 new H–H contact at a bonding distance (0.77 Å). So this value isn't comparable with an intact ion's.", "ωB97M-V": 6.59, "PBE0-D3(BJ)": 6.5, "r²SCAN-D4": 6.47, "B2GP-PLYP-D3(BJ)": 6.43, "CCSD(T)": 6.52}, {"member": "LaHCl2", "ωB97M-V": 8.8, "PBE0-D3(BJ)": 8.59, "r²SCAN-D4": 8.59, "B2GP-PLYP-D3(BJ)": 8.56, "CCSD(T)": 8.74}, {"member": "LaCl3", "ωB97M-V": 10.12, "PBE0-D3(BJ)": 9.94, "r²SCAN-D4": 9.87, "B2GP-PLYP-D3(BJ)": 10.11, "CCSD(T)": 10.2}], "agreement": {"margin": 0.05, "all methods": {"on_each_member's_sign": {"agree": 3, "disagree": 0}, "on_each_pair's_order": {"agree": 3, "disagree": 0}}, "PBE0-D3(BJ) against ωB97M-V": {"on_each_member's_sign": {"agree": 3, "disagree": 0}, "on_each_pair's_order": {"agree": 3, "disagree": 0}, "mean_difference": -0.16, "mean_absolute_difference_as_percent_of_the_mean_size": 1.9, "mean_absolute_difference_in_changes_between_members_as_percent_of_their_mean_size": 3.4}, "r²SCAN-D4 against ωB97M-V": {"on_each_member's_sign": {"agree": 3, "disagree": 0}, "on_each_pair's_order": {"agree": 3, "disagree": 0}, "mean_difference": -0.193, "mean_absolute_difference_as_percent_of_the_mean_size": 2.3, "mean_absolute_difference_in_changes_between_members_as_percent_of_their_mean_size": 3.7}, "B2GP-PLYP-D3(BJ) against ωB97M-V": {"on_each_member's_sign": {"agree": 3, "disagree": 0}, "on_each_pair's_order": {"agree": 3, "disagree": 0}, "mean_difference": -0.137, "mean_absolute_difference_as_percent_of_the_mean_size": 1.6, "mean_absolute_difference_in_changes_between_members_as_percent_of_their_mean_size": 6.5}, "CCSD(T) against ωB97M-V": {"on_each_member's_sign": {"agree": 3, "disagree": 0}, "on_each_pair's_order": {"agree": 3, "disagree": 0}, "mean_difference": -0.0167, "mean_absolute_difference_as_percent_of_the_mean_size": 0.8, "mean_absolute_difference_in_changes_between_members_as_percent_of_their_mean_size": 4.2}}}, {"quantity": "the adiabatic electron affinity, in eV", "methods_and_checks": ["Single points in PySCF, in a triple-zeta basis with diffuse functions (quadruple zeta for CCSD(T)), on ωB97X-D3(BJ) structures, with a shared spin–orbit shift and, unless the value is vertical, zero-point energy. A member may never have been made. Each ion has the lowest form that any start reached. Other isomers weren't searched for, and may lie lower. The check that follows covers only the members that are marked as within it. On 36 measured adiabatic electron affinities of transition metals' compounds (mostly oxides and carbonyls, with only two halides), ωB97M-V is off by a mean of 0.20 eV (9.8%), which passes the limit of 12% that was set beforehand, as do its trends."], "members": [{"member": "LaH3", "ωB97M-V": 0.72, "PBE0-D3(BJ)": 0.86, "r²SCAN-D4": 0.91, "B2GP-PLYP-D3(BJ)": 0.81, "CCSD(T)": 0.85}, {"member": "LaHCl2", "ωB97M-V": 1.15, "PBE0-D3(BJ)": 1.26, "r²SCAN-D4": 1.29, "B2GP-PLYP-D3(BJ)": 1.25, "CCSD(T)": 1.29}, {"member": "LaCl3", "ωB97M-V": 1.35, "PBE0-D3(BJ)": 1.46, "r²SCAN-D4": 1.49, "B2GP-PLYP-D3(BJ)": 1.47, "CCSD(T)": 1.49}], "agreement": {"margin": 0.05, "all methods": {"on_each_member's_sign": {"agree": 3, "disagree": 0}, "on_each_pair's_order": {"agree": 3, "disagree": 0}}, "PBE0-D3(BJ) against ωB97M-V": {"on_each_member's_sign": {"agree": 3, "disagree": 0}, "on_each_pair's_order": {"agree": 3, "disagree": 0}, "mean_difference": 0.12, "mean_absolute_difference_as_percent_of_the_mean_size": 11.2, "mean_absolute_difference_in_changes_between_members_as_percent_of_their_mean_size": 4.8}, "r²SCAN-D4 against ωB97M-V": {"on_each_member's_sign": {"agree": 3, "disagree": 0}, "on_each_pair's_order": {"agree": 3, "disagree": 0}, "mean_difference": 0.157, "mean_absolute_difference_as_percent_of_the_mean_size": 14.6, "mean_absolute_difference_in_changes_between_members_as_percent_of_their_mean_size": 7.9}, "B2GP-PLYP-D3(BJ) against ωB97M-V": {"on_each_member's_sign": {"agree": 3, "disagree": 0}, "on_each_pair's_order": {"agree": 3, "disagree": 0}, "mean_difference": 0.103, "mean_absolute_difference_as_percent_of_the_mean_size": 9.6, "mean_absolute_difference_in_changes_between_members_as_percent_of_their_mean_size": 4.8}, "CCSD(T) against ωB97M-V": {"on_each_member's_sign": {"agree": 3, "disagree": 0}, "on_each_pair's_order": {"agree": 3, "disagree": 0}, "mean_difference": 0.137, "mean_absolute_difference_as_percent_of_the_mean_size": 12.7, "mean_absolute_difference_in_changes_between_members_as_percent_of_their_mean_size": 1.6}}}, {"quantity": "the peak of the total cross section for ionisation by electrons, in Å²", "methods_and_checks": ["The binary-encounter-Bethe (BEB) model, on PySCF's Hartree–Fock orbitals with its threshold moved to DFT's ionisation energy, or on G₀W₀'s levels from ωB97X-D3(BJ). Both have core potentials beyond Ne. On 1 measured peak cross section of a transition metal's compound, BEB on Hartree–Fock's levels is off by 0.30 Å² (2.0%), but that is too few to judge."], "members": [{"member": "LaH3", "BEB on Hartree–Fock's levels": 8.28, "BEB on G₀W₀'s levels": 8.7}, {"member": "LaHCl2", "BEB on Hartree–Fock's levels": 12.2, "BEB on G₀W₀'s levels": 13.6}, {"member": "LaCl3", "BEB on Hartree–Fock's levels": 14.4, "BEB on G₀W₀'s levels": 15.9}], "agreement": {"BEB on G₀W₀'s levels against BEB on Hartree–Fock's levels": {"on_each_member's_sign": {"agree": 3, "disagree": 0}, "on_each_pair's_order": {"agree": 3, "disagree": 0}, "mean_difference": 1.11, "mean_absolute_difference_as_percent_of_the_mean_size": 9.5, "mean_absolute_difference_in_changes_between_members_as_percent_of_their_mean_size": 17.6}}}, {"quantity": "the mean static electronic polarisability, in Å³", "methods_and_checks": ["ωB97M-V without its VV10 term, in PySCF, with all electrons in x2c-TZVPPall and diffuse functions. The polarisability is the electronic part alone, from the dipole in small static fields. The check that follows covers only the members that are marked as within it. On 16 measured polarisabilities (of hydrides, halides, three metallocenes and OsO4), ωB97M-V is off by a mean of 0.31 Å³ (3.6%), which passes the limit of 6% that was set beforehand, as do its trends."], "members": [{"member": "LaH3", "ωB97M-V": 9.23}, {"member": "LaHCl2", "ωB97M-V": 11.6}, {"member": "LaCl3", "ωB97M-V": 12.9}]}]}